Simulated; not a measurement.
{"formula": "InMo6S8", "space_group": "R-3", "property": "phonon-limited electrical resistivity", "method": {"name": "An attempt at harmonic phonons and their coupling to the electrons by linear response in r²SCAN, without spin–orbit coupling", "program": "dft", "known_error": "In our tests, several metals that have been made had an imaginary phonon in PBEsol, and of the 48 that didn't, three had one in r²SCAN."}, "values": {"resistivity_300K_microohm_cm": null}, "structure": {"cell": {"a": 9.405, "c": 10.905}, "sites": [["In", "3a", 0, 0, 0], ["Mo", "18f", 0.0159, 0.1726, 0.399], ["S", "6c", 0, 0, 0.2317], ["S", "18f", 0.0117, 0.3848, 0.2558]], "relaxed_in": "r²SCAN", "starting_structure": "a calculated one from the Materials Project"}, "ground_state": {"method": "r²SCAN", "program": "dft", "energy_above_hull_meV_per_atom": 13, "magnetic_order": "none"}, "notes_on_the_results": {"notes": ["No value is given. In r²SCAN it has an imaginary harmonic phonon, of 8.3i meV at Γ. The crystal may distort, or be held by its atoms' own motion, or the functional may be wrong. Over the two modes of that frequency, In has 71% of the atoms' mean square displacement and S 23%. That displacement is 99% in the plane of a and b. Of the mean square motion between In and its nearest neighbours (S), nearly all is across the bonds."]}, "run_times": {"this_property": ["r²SCAN single point, 2 runs (15 atoms): 7 s (54 k-points) and 22 s (324 k-points) on 4 vCPUs (Intel Xeon).", "r²SCAN relaxation (15 atoms, 128 k-points, 2 steps): 20 s on 4 vCPUs (Intel Xeon).", "r²SCAN DFPT electron–phonon coupling with its ground state, Boltzmann resistivity and Eliashberg equations, stopped early after an imaginary phonon (15 atoms, 6×6×6 k-mesh, 2×2×2 q-mesh): 2.7 min on 60 vCPUs (AMD EPYC).", "Together these used 2.7 vCPU-hours."]}}